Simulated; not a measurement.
{"formula": "Ba3B6O11F2", "space_group": "P2_1", "property": "Pockels effect", "method": {"name": "r²SCAN perturbation theory for χ⁽²⁾, the Raman tensors, the Born charges and the vibrations at Γ, in a clamped cell at 0 K and at low optical frequency", "program": "The DFT code, with our own scripts for combining those by Veithen, Gonze and Ghosez's formula", "known_error": "In our tests on ten bulk crystals with gaps over 1.5 eV in r²SCAN, a main entry was typically 16% from the measured one and 0.6 to 1.3 times it, but three or four times off against films of AlN and GaN, and other entries were rougher."}, "notes": ["r is in Voigt's notation, with x along a, y along b and z normal to both. Symmetry gives the entries that aren't listed, and all change sign in the inverted crystal.", "Each largest value is over all polarisations of the light and directions of the field. The field's sense, which isn't given, is the one that makes r positive, and its parts' signs follow that.", "A field E changes the refractive index n by −n³rE/2.", "The electrons' and the ions' parts are given for the six largest entries only.", "The remaining notes are on the crystal's structure and ground state.", "The gap in r²SCAN is typically 20 to 30% too narrow, by our tests."], "values": {"largest_r_pm_per_V": 1.34, "largest_n3r_pm_per_V": 6.3, "largest_n3r_over_the_permittivity_along_the_field_pm_per_V": 0.79, "of_the_largest_r": {"light_polarised": "along b", "field": "along b", "electrons_part_pm_per_V": 0.63, "ions_part_pm_per_V": 0.71, "clamped_permittivity_along_the_field": 7.98, "vibrations_that_give_most": [{"frequency_cm-1": 255, "part_pm_per_V": 0.32, "kinetic_energy": "72% on F and 18% on O"}, {"frequency_cm-1": 119, "part_pm_per_V": 0.25, "kinetic_energy": "47% on Ba and 36% on O"}, {"frequency_cm-1": 297, "part_pm_per_V": 0.17, "kinetic_energy": "84% on F and 11% on O"}]}, "r_pm_per_V": {"r22": -1.34, "r61": 0.77, "r12": 0.58, "r32": 0.51, "r63": 0.5, "r41": 0.4, "r52": 0.34, "r43": 0.23}, "electrons_parts_pm_per_V": {"r22": -0.63, "r61": 0.45, "r12": 0.45, "r32": 0.26, "r63": 0.32, "r41": 0.32}, "ions_parts_pm_per_V": {"r22": -0.71, "r61": 0.31, "r12": 0.13, "r32": 0.25, "r63": 0.19, "r41": 0.09}, "refractive_indices_for_light_polarised": {"at θ = 36° from z and φ = 180° from x": 1.627, "at θ = 54° from z and φ = 0° from x": 1.675, "along b": 1.675}}, "structure": {"cell": {"a": 6.571, "b": 8.521, "c": 9.696, "beta": 101.27}, "sites": [["Ba", "2a", 0.0054, 0, 0.2398], ["Ba", "2a", 0.4363, 0.1537, 0.9649], ["Ba", "2a", 0.4383, 0.6465, 0.4578], ["B", "2a", 0.0052, 0.3202, 0.4524], ["B", "2a", 0.0791, 0.6274, 0.1358], ["B", "2a", 0.0821, 0.8528, 0.9338], ["B", "2a", 0.0916, 0.0959, 0.6349], ["B", "2a", 0.289, 0.3818, 0.2026], ["B", "2a", 0.3091, 0.8596, 0.7335], ["O", "2a", 0.0067, 0.6761, 0.2648], ["O", "2a", 0.0538, 0.4765, 0.4483], ["O", "2a", 0.0578, 0.022, 0.9584], ["O", "2a", 0.1164, 0.2917, 0.1582], ["O", "2a", 0.1214, 0.773, 0.0692], ["O", "2a", 0.1415, 0.2207, 0.535], ["O", "2a", 0.1765, 0.7612, 0.6237], ["O", "2a", 0.2618, 0.8214, 0.8687], ["O", "2a", 0.2841, 0.5414, 0.1864], ["O", "2a", 0.2876, 0.0241, 0.6958], ["O", "2a", 0.4704, 0.307, 0.2637], ["F", "2a", 0.3583, 0.4359, 0.8874], ["F", "2a", 0.3675, 0.933, 0.3863]], "relaxed_in": "r²SCAN", "starting_structure": "a measured one from the Crystallography Open Database"}, "ground_state": {"method": "r²SCAN", "program": "dft", "energy_above_hull_meV_per_atom": 0, "magnetic_order": "none"}, "notes_on_the_results": {"notes": ["The electrons' response keeps r²SCAN's own gap, which is about 5.9 eV on its k-mesh, though a mesh can miss the band edges. The cell is clamped, as above its acoustic resonances, so the part that a piezoelectric strain adds is left out.", "The product n³r is largest for about the same light and field as r.", "The ratio of n³r to the clamped permittivity along the field is largest for about the same light and field as r."]}, "run_times": {"this_property": ["r²SCAN DFPT Raman tensors and χ⁽²⁾ with their ground state (44 atoms, 12 k-points, 3×3×3 k-mesh for the density and further k-points of its own for the field's response): 3.4 min on 16 vCPUs (Intel Xeon).", "r²SCAN DFPT Γ-point phonons, permittivity and Born charges with their ground state (44 atoms, 24 k-points, further k-points of its own for the field's response): 5.0 min on 16 vCPUs (AMD EPYC).", "Together these used 2.2 vCPU-hours."]}}